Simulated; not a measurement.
{"step": "CH3NC(CH3)NCH2* → CH3NC(CH3)NCH* + H*", "face": "RuAl(100)", "about": "Part of a network of reactions for the thermal atomic layer deposition of RuAl on itself. The slab was cut from the crystal at rev-vdW-DF2's lattice (a = 2.993 Å), and is 8.8 Å thick, with its lowest 57% of atoms held and Al outermost. In rev-vdW-DF2 it had the lowest surface energy of 8 endings of 5 low-index faces that aren't polar, each in its smallest cell, at chemical potentials midway between those of the film's equilibria with its two neighbouring solids. In rev-vdW-DF2's tests of this slab with Cl, CO and an adatom, a finer k-mesh than the energies' moved an energy of adsorption by up to 0.02 eV (0.9%), a wider cell (where the site was the same) by 0.02 eV (0.9%), and more held layers by 0.02 eV (1.2%), where the percentages are of those energies' mean size.", "method": "Plane-wave PAW DFT in our DFT code. rev-vdW-DF2 made the structures and vibrations, from starts that learned potentials proposed, and r²SCAN+rVV10, optB88-vdW and RPBE are single points on those structures. optB88-vdW is close kin to rev-vdW-DF2, so their agreement shows little, and RPBE has no dispersion, so it binds large fragments too weakly. A star marks what is adsorbed. Each fragment is alone in its cell on a clean face, where a film that grows is crowded and rough. Energies are electronic, with no zero-point energy unless they say so. The slab is Al48Ru36, with its lowest 48 atoms held, in a cell of 1.07 nm² by 27.5 Å, with a dipole correction. Its k-mesh is 2×2 shifted for structures and 3×3 for energies, which are extrapolated from a Gaussian smearing of 0.2 eV. Each energy had a search for lower electronic states. rev-vdW-DF2's also tested for a magnet, and the other methods have spin only where it found one. Wavenumbers are with the slab held still, so by the reduced mass the stretch of a bond to one of its atoms is too low, by up to about half where that atom is much the lighter. Reactants and products are each at their lowest found, and apart, from runs that aren't among those timed here. Free molecules and solids were relaxed in rev-vdW-DF2 too, in cells and meshes of their own, and each method has one cutoff for them and the slab. Atoms count as bonded within 1.22 times the sum of their covalent radii plus 0.1 Å, and hollows of different stacking aren't told apart.", "search": "The learned potential PET-MAD began 18 scans and 40 guesses with the bonds half made, and refined the lowest, which it also tried at 24 other places. Another learned potential climbed from 32 copies of the lowest tops. DFT tried 2 of the lowest paths, and a lower one may exist. Moves between sites and conformers are taken to be faster than the step. One calculator jumped between all these structures, which is the likely cause of any warning on its trajectory's energy.", "known_errors": ["Against 15 barriers of small molecules on Ru, Rh, Ir and NiAl, derived from measurements (three are those of functionals that match molecular beams, one of them RPBE), the mean absolute error was 0.41 eV (46% of the mean size) in rev-vdW-DF2, 0.50 (55%) in r²SCAN+rVV10, 0.35 (39%) in optB88-vdW and 0.16 (18%) in RPBE. On average rev-vdW-DF2 put the 7 from the gas 0.56 eV (77%) too low, the 5 splittings on the surface 0.29 eV (31%) too low and the 3 recombinations 0.28 eV (22%) too high. In rev-vdW-DF2, 29 differences between them of over 0.2 eV (0.87 on average) were 58% off, and 86% had the right sign. So rev-vdW-DF2 missed our pass mark (0.2 eV and 25%, with differences under 50% off and 85% right in sign). RPBE met it. Trends between faces are barely tested. No measured case had a halogen, a precursor or a large ligand, or was on Mo or a silicide.", "A random 162 steps were searched again on PET-MAD alone, about three times as hard and from another seed. In rev-vdW-DF2 its top was over 0.1 eV lower (about 14% of a typical barrier) in 24, and that much higher in 11. Only 10 of the lower ones were converged saddles that lead to the products, and those were at most 0.5 eV lower.", "As a test of the program alone, VASP made r²SCAN+rVV10 single points on the same structures for 1099 steps of smaller fragments without spin. Its barriers differed from our DFT code's by a mean 0.004 eV (0.6% of their mean size), and by at most 0.03."], "outcome": "The top is a saddle that was converged on DFT's forces, with a negative curvature along its mode. DFT relaxations from its two sides gave the structures before and after it. Those could stop at 0.05 eV/Å, so either may be a shelf and no true minimum.", "top_above_the_reactants_eV": {"rev-vdW-DF2": 1.47, "r²SCAN+rVV10": 1.57, "optB88-vdW": 1.47, "RPBE": 1.51, "range": "0.10 eV, 7% of their mean size (0.10 eV without RPBE)"}, "top_above_the_free_molecule_eV": {"rev-vdW-DF2": -1.95, "r²SCAN+rVV10": -1.89, "optB88-vdW": -2.08, "RPBE": -0.83, "range": "1.25 eV, 74% of their mean size (0.19 eV without RPBE)", "signs": "agree"}, "reaction_energy_eV": {"rev-vdW-DF2": 0.93, "r²SCAN+rVV10": 1.0, "optB88-vdW": 0.94, "RPBE": 1.12, "range": "0.19 eV, 19% of their mean size (0.07 eV without RPBE)", "signs": "agree"}, "rates": {"about": "By transition-state theory, at kT/h over the highest in free energy of the top and the two sides, with no tunnelling, diffusion or count of equivalent paths. Where two fragments meet, a constant is per site, and is to be multiplied by both coverages. The adsorbate's atoms vibrate harmonically on a rigid slab, with imaginary modes and those under 50 cm⁻¹ raised to that, which understates the entropy of what is loosely bound.", "°C": [200, 300, 400], "forward": {"rev-vdW-DF2_zero_point_change_to_the_top_eV": -0.18, "rev-vdW-DF2_prefactor_over_the_top_at_300_°C_per_s": "1.7e+13", "log10_rate_constant_per_s": {"rev-vdW-DF2": [-0.6, 1.9, 3.6], "r²SCAN+rVV10": [-1.7, 1.0, 2.9], "optB88-vdW": [-0.6, 1.9, 3.6], "RPBE": [-1.1, 1.5, 3.3], "range": [1.1, 0.9, 0.7], "range_without_RPBE": [1.1, 0.9, 0.7]}}, "backward": {"rev-vdW-DF2_zero_point_change_to_the_top_eV": 0.0, "rev-vdW-DF2_prefactor_over_the_top_at_300_°C_per_s": "1.7e+13", "log10_rate_constant_per_s": {"rev-vdW-DF2": [7.4, 8.5, 9.2], "r²SCAN+rVV10": [7.2, 8.3, 9.0], "optB88-vdW": [7.7, 8.7, 9.4], "RPBE": [9.0, 9.8, 10.3], "range": [1.8, 1.5, 1.3], "range_without_RPBE": [0.5, 0.4, 0.4]}}, "from_the_gas": {"about": "Of an ideal gas that is trapped at every collision, and then either leaves or takes this step, on 15 sites a nm².", "collisions_per_site_and_s_at_10_Pa": [8800.0, 8000.0, 7400.0], "log10_chance_per_collision": {"rev-vdW-DF2": [0.0, 0.0, 0.0], "r²SCAN+rVV10": [0.0, 0.0, 0.0], "optB88-vdW": [0.0, 0.0, 0.0], "RPBE": [0.0, 0.0, -0.1], "range": [0.0, 0.0, 0.1], "range_without_RPBE": [0.0, 0.0, 0.0]}}}, "in_rev-vdW-DF2": {"apart": {"CH3NC(CH3)NCH2*": "C to 1 Al; N to 1 Al (×2)", "CH3NC(CH3)NCH*": "C to 3 Al and 1 Ru; N to 1 Al (×2)", "H*": "H to 1 Al"}, "along_the_path": {"before": {"eV_against_the_top_on_the_structures_mesh": -1.46, "parting_C1–H3_Å": 1.1, "bonded": "C to 1 Al; N to 1 Al (×2)"}, "top": {"eV_against_the_top_on_the_structures_mesh": 0.0, "parting_C1–H3_Å": 1.92, "bonded": "C to 1 Al; H to 1 Al; N to 1 Al (×2)"}, "after": {"eV_against_the_top_on_the_structures_mesh": -0.18, "parting_C1–H3_Å": 2.87, "bonded": "C to 1 Al; H to 1 Al; N to 1 Al (×2)"}}, "at_the_top": {"bonds_to_the_slab_Å": {"C1–Al(s)": [2.07], "H3–Al(s)": [1.71], "N4–Al(s)": [2.02], "N10–Al(s)": [2.05]}, "own_bonds_Å": {"C1–N4": 1.35, "N4–C5": 1.4, "C5–C6": 1.5, "C5–N10": 1.3, "N10–C11": 1.46}, "bader_charge_e": -1.84, "bader_charges_e": {"C1": -0.01, "N4": -1.36, "C5": 0.97, "C6": 0.02, "N10": -1.32, "C11": 0.31}, "work_function_eV": {"clean": 3.36, "with_it": 2.66}, "largest_move_of_a_slab_atom_Å": 0.18, "wavenumbers_cm-1": "587i 60 104 113 120 156 197 215 243 291 329 383 469 546 577 634 693 815 837 975 996 1059 1076 1119 1220 1259 1272 1343 1380 1416 1423 1430 1442 1444 1542 2914 2938 2941 2974 2986 3000 3056", "structure_Å": "C1 0.00 0.00 1.99; H2 0.39 0.25 2.99; H3 1.84 -0.50 1.77; N4 -0.65 -1.18 1.88; C5 -0.19 -2.18 2.74; C6 -0.43 -2.08 4.22; H7 -0.98 -1.16 4.45; H8 0.51 -2.09 4.79; H9 -1.03 -2.94 4.56; N10 0.48 -3.15 2.18; C11 1.03 -4.20 3.03; H12 0.25 -4.67 3.66; H13 1.82 -3.80 3.69; H14 1.47 -4.98 2.40; Al(s) 0.01 0.95 0.15; Al(s) 2.42 -0.66 0.17; Al(s) -1.56 -1.50 0.10; Al(s) 0.79 -3.17 0.16"}}, "notes": ["No barrier was sought between the gas and its adsorbed state."], "run_times": ["a search for a fragment's poses with the learned potential PET-MAD (98 atoms): 509 s on 16 vCPUs (AMD EPYC).", "a search for a step's saddles with the learned potential PET-MAD (98 atoms): 560 s on 16 vCPUs (AMD EPYC).", "rev-vdW-DF2 search for a saddle and its ends in our DFT code, with the learned potential PET-MAD choosing the steps (98 atoms): 493 s on 16 vCPUs (AMD EPYC).", "rev-vdW-DF2 relaxation of a slab in our DFT code (84 atoms): 28 s on 16 vCPUs (AMD EPYC).", "rev-vdW-DF2 single point on a slab in our DFT code, with a search for lower electronic states, 3 runs (84 to 98 atoms): 16 to 386 s each on 16 vCPUs (AMD EPYC, Intel Xeon).", "r²SCAN+rVV10 single point on a slab in our DFT code, with a search for lower electronic states, 2 runs (84 to 98 atoms): 105 to 143 s each on 16 vCPUs (AMD EPYC).", "optB88-vdW single point on a slab in our DFT code, with a search for lower electronic states, 2 runs (84 to 98 atoms): 30 to 54 s each on 16 vCPUs (AMD EPYC).", "RPBE single point on a slab in our DFT code, with a search for lower electronic states, 2 runs (84 to 98 atoms): 25 to 57 s each on 16 vCPUs (AMD EPYC, Intel Xeon).", "searches for saddles and their ends with a learned potential, and not DFT (98 atoms): 21 s on one shared H100.", "rev-vdW-DF2 force constants of an adsorbate by finite differences in our DFT code, 3 runs (98 atoms): 308 to 489 s each on 16 vCPUs (AMD EPYC)."]}